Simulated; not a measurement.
{"material": "Pm-3m Ti₃AlC(111) on Immm CsS(010)", "family": "metals on semiconductors and insulators", "design": {"substrate": "CsS", "film": "Ti3AlC", "fit": 1}, "method": "One abrupt interface between two stoichiometric slabs in vacuum, at 0 K, with the film strained to the substrate. Indices are on the axes of each space group's standard setting. Each crystal was relaxed beforehand in r²SCAN+rVV10 in VASP. The learned potential PET-MAD ranked its faces and endings, and with D3 chose the arrangement, and but for magnetic metals and some other magnets set the film's thinning and inner displacements and each slab's far face, which DFT holds as they are. r²SCAN+rVV10 in our DFT code (PAW, 480 eV, dipole correction) relaxed up to 6 Å on each side of the interface, and the same atoms of each slab alone, for up to three pairs of endings. The values are those of the pair with the highest work of separation less the cost of its two cuts, which is the potential's less what the bare slabs gain in DFT. Band edges are those of the unstrained bulk crystals in HSE06, plus any spin–orbit shift from r²SCAN in VASP, lined up by the atoms' potentials in each slab's middle, and followed to the interface along any field there.", "check_against_measurements": {"summary": "The barriers were compared with published measurements on 249 pairs, whatever face was measured and with a pair's two barriers related by its measured gap, and were 0.45 eV off for electrons and 0.53 for holes (root mean square), with the largest misses on wide gaps. Their differences between two substrates under one metal beat predicting none, though for electrons only narrowly without the gaps of over 5 eV, but those between two metals on one substrate didn't: they were 0.44 eV off against 0.38, though 70% of those measured at 0.2 eV or more had the right sign. The works were compared with those of 62 pairs, mostly from liquid drops on ceramics or glass and then raised by 28% (the median by which the solid metals' calculated surface energies exceed their liquids' measured surface tensions), and were 0.76 J/m² too high on average, most of all on nitrides, SiC and diamond, and their differences were worse than predicting none (1.04 against 0.54 J/m²). The dipole is unchecked. Where two metals' barriers were calculated to differ by 0.65 eV or more, the measured difference was typically a third of that, so a ranking of metals is the calculation's, and may not hold in real contacts. The 25 electron barriers that were calculated at 0.6 eV or less, with 1.5 eV or more for holes, were 0.5 eV too low on average. About a fifth of the library was added after this comparison: most of its magnets, ordered alloys and semimetals, every crystal of over 24 atoms, and those with Pr, Nd or a noble gas. Eleven electron barriers with those metals, seven of them Cr's, were then 0.77 eV off, or 0.43 without Cr on BN, which was 2.2 eV too low. Three more were stopped unfinished.", "properties": {"electron barrier": {"bar": "missed, with an error in a change of substrate of 0.63 eV, against a bar of 0.40 and 1.31 for predicting no change", "least_change_taken_as_resolved": "0.65 eV"}, "hole barrier": {"bar": "missed, with an error in a change of substrate of 0.80 eV, against a bar of 0.40 and 1.71 for predicting no change", "least_change_taken_as_resolved": "0.8 eV"}}, "failed": {"a barrier's change between two metals on one substrate": "an error of 0.44 eV, against a bar of 0.40 and 0.38 for predicting no change", "work of separation": "an error in a change of 1.04 J/m², against a bar of 0.45 and 0.54 for predicting no change"}}, "known_limit": "Against measurements of liquid metals on crystals with a gap, this method's works of separation did worse than predicting no change. They are those of ideal, clean faces, and can be many times the measured ones, above all on diamond, SiC and nitrides. Our DFT code often warns that a k-mesh, which is shifted off Γ, lacks the crystal's symmetry. For 107 bulk crystals with that warning, the HSE06 gaps were within 0.1 eV of VASP's. Its effect on the slabs is untested.", "warnings": ["Nothing tests how far the two crystals would react in time, or whether this interface could be grown. Other faces, endings or oxygen contents can give very different values."], "caution": "Some of these results are doubtful; see the notes after them.", "substrate": {"formula": "CsS", "space_group": "Immm", "lattice_lengths_A": [5.132, 7.331, 8.886], "face": "(010)", "cells_in_the_ending": 1, "outer_planes_before_relaxing": "S, Cs₂ at 1.1 Å, S at 2.1 Å", "on_the_relaxed_bare_face": "each element's outermost atom lies at a depth of 0.0 Å for S and 1.0 Å for Cs", "hse06_gap_eV": 2.7, "r2scan_rvv10_gap_without_spin_orbit_coupling_eV": 1.91, "spin_orbit_coupling_included": true, "bare_ionisation_energy_eV": 4.1, "bare_electron_affinity_eV": 1.4}, "film": {"formula": "Ti3AlC", "space_group": "Pm-3m", "lattice_lengths_A": [4.163, 4.163, 4.163], "face": "(111)", "cells_in_the_ending": 1, "outer_planes_before_relaxing": "C, Ti₃Al at 1.2 Å, C at 2.4 Å", "on_the_relaxed_bare_face": "each element's outermost atom lies at a depth of 0.0 Å for C, 0.9 Å for Ti and 1.1 Å for Al", "note": "The lattice lengths are the unstrained crystal's, and the bare levels the strained film's.", "bare_work_function_eV": 5.37}, "fit": "3 cells of Ti₃AlC(111) on 2 of CsS(010), with [11-2] along [10-1], in 91.2 Å² and 115 atoms; the film is strained by +0.7% and +0.6% in the plane and −0.4% along its normal", "values": {"electron_barrier_eV": 2.24, "hole_barrier_eV": 0.46, "work_of_separation_J_per_m2": 1.55, "shortest_distance_across_A": 2.39, "interface_dipole_eV": 1.73}, "standard_errors": {"electron_barrier_eV": 0.2, "hole_barrier_eV": 0.2, "interface_dipole_eV": 0.2}, "definitions": {"electron_barrier_eV": "The substrate's conduction edge less the Fermi level.", "hole_barrier_eV": "The Fermi level less the substrate's valence edge.", "work_of_separation_J_per_m2": "The energy to part the interface into two relaxed slabs, with the film still strained.", "shortest_distance_across_A": "The shortest distance between an atom of the substrate and one of the film.", "interface_dipole_eV": "How far joining raises the film's levels against the substrate's, from where a common vacuum level puts them.", "standard_errors": "Rough allowances for tied endings, a field in a slab, charge in r²SCAN's bands or a semimetal's gap on the k-mesh. They aren't statistical, and leave out the method's own error."}, "search": ["the learned potential PET-MAD, with D3's dispersion, relaxed 32 placings of 2 pairs of endings, and has a work of separation of 1.53 J/m² for this one", "CsS ends, before relaxing and in one cell of its face, in S, Cs₂ at 1.1 Å, S at 2.1 Å", "Ti₃AlC ends, before relaxing and in one cell of its face, in C, Ti₃Al at 1.2 Å, C at 2.4 Å"], "other_endings": ["in the same DFT with Ti₃AlC ending in Ti₃Al, C at 1.2 Å, Ti₃Al at 2.4 Å, which ranks 0.11 J/m² behind: electron barrier 2.35 eV, hole barrier 0.36 eV, dipole +0.74 eV and work of separation 1.43 J/m², with a bare work function of 4.48 eV for Ti₃AlC and Ti–S nearest across (its joined cell's furthest atom, of S, moved 1.33 Å; less sure, for charge in r²SCAN's own bands, a rearranged joined cell and the start of a reaction or of mixing)"], "bonding": "shortest distance across 2.39 Å (Ti–S, the film's atom first); contacts within 1.17 times their covalent radii and 0.7 Å of both atoms' shortest: Ti–S 6.6 per nm² at 2.39–2.46 Å, C–Cs 3.3 per nm² at 3.11–3.40 Å, Al–Cs 1.1 per nm² at 3.88 Å, Ti–Cs 2.2 per nm² at 4.10–4.25 Å", "structure": {"cell_A": [[5.132, 8.886, 0.0], [-5.132, 8.886, 0.0], [0.0, 0.0, 43.2]], "symbols": "S Cs Cs S S Cs Cs S S Cs Cs S S Cs Cs S S Cs Cs S S Cs Cs S S Cs Cs S S Cs Cs S S Cs Cs S S Cs Cs S Ti Ti Ti Al C Ti Ti Ti Al C Ti Ti Ti Al C Ti Ti Ti Al C Ti Ti Ti Al C Ti Ti Ti Al C Ti Ti Ti Al C Ti Ti Ti Al C Ti Ti Ti Al C Ti Ti Ti Al C Ti Ti Ti Al C Ti Ti Ti Al C Ti Ti Ti Al C Ti Ti Ti Al C Ti Ti Ti Al C", "substrate_atoms": 40, "positions_from_the_learned_potential_A": [[-2.56, 13.33, 7.17], [0.01, 6.44, 8.11], [0.01, 2.44, 8.1], [-2.56, 13.32, 9.29], [0.0, 8.88, 10.68], [-2.56, 10.96, 11.79], [2.57, 6.81, 11.79], [0.0, 8.89, 12.8], [-2.57, 13.33, 14.36], [0.0, 6.54, 15.41], [0.0, 2.35, 15.41], [-2.57, 13.33, 16.47], [0.0, 0.0, 18.03], [-2.57, 11.02, 19.04], [2.57, 6.75, 19.09], [0.01, 0.02, 20.13], [-2.55, 13.27, 21.47], [0.28, 6.53, 22.64], [0.33, 2.3, 22.88], [2.7, 8.01, 24.53], [-2.56, 4.45, 7.17], [0.01, 15.33, 8.11], [0.01, 11.32, 8.1], [-2.56, 4.44, 9.29], [0.0, 17.77, 10.68], [2.57, 10.96, 11.79], [-2.56, 6.81, 11.79], [0.0, 17.77, 12.8], [2.57, 13.33, 14.36], [0.0, 15.42, 15.41], [0.0, 11.24, 15.41], [2.57, 13.33, 16.47], [0.0, 8.89, 18.03], [2.58, 10.95, 19.18], [-2.55, 6.82, 19.19], [-0.0, 8.9, 20.13], [-2.45, 4.46, 22.39], [-0.12, 15.32, 22.63], [-0.18, 11.26, 22.61], [-2.43, 4.88, 24.49], [0.95, 13.88, 35.86], [3.57, 6.45, 35.86], [-1.57, 12.42, 35.86], [0.98, 5.0, 36.03], [2.69, 7.96, 34.76], [-0.72, 4.99, 33.56], [1.84, 3.52, 33.55], [1.84, 6.47, 33.55], [-0.72, 13.88, 33.58], [0.98, 4.99, 32.37], [2.7, 4.99, 31.2], [0.13, 6.48, 31.19], [0.13, 15.36, 31.19], [2.7, 7.95, 31.19], [-0.72, 13.88, 30.01], [0.98, 13.86, 28.78], [3.54, 6.45, 28.8], [-1.59, 12.39, 28.85], [0.98, 5.0, 28.81], [2.7, 7.95, 27.62], [-0.73, 5.0, 26.26], [1.84, 3.53, 26.42], [1.84, 6.48, 26.28], [-0.75, 13.83, 26.54], [1.01, 4.97, 25.38], [0.95, 7.96, 35.86], [-1.56, 9.41, 35.86], [-1.57, 6.5, 35.86], [-4.15, 7.96, 36.03], [-2.44, 10.92, 34.76], [4.41, 7.96, 33.56], [-3.29, 6.48, 33.55], [-3.29, 9.43, 33.55], [-0.72, 7.96, 33.58], [-4.15, 7.95, 32.37], [-2.44, 7.95, 31.2], [0.13, 0.55, 31.19], [0.13, 9.43, 31.19], [-2.44, 10.92, 31.19], [-0.72, 7.95, 30.01], [0.97, 7.97, 28.79], [-1.59, 9.44, 28.85], [-1.59, 6.48, 28.79], [-4.15, 7.94, 28.81], [-2.45, 10.91, 27.63], [4.41, 7.92, 26.29], [-3.3, 6.45, 26.21], [-3.3, 9.4, 26.43], [-0.76, 7.99, 26.55], [-4.15, 7.98, 25.35], [0.95, 2.03, 35.86], [-1.56, 3.49, 35.86], [3.57, 9.46, 35.86], [0.98, 10.92, 36.03], [-2.44, 4.99, 34.76], [-0.72, 10.92, 33.56], [1.84, 9.44, 33.55], [1.84, 12.4, 33.55], [-0.72, 2.03, 33.58], [0.98, 10.92, 32.37], [2.7, 10.91, 31.2], [0.13, 12.4, 31.19], [0.13, 3.51, 31.19], [-2.44, 4.99, 31.19], [-0.74, 2.04, 30.01], [0.99, 2.03, 28.86], [-1.57, 3.53, 28.8], [3.57, 9.44, 28.8], [0.99, 10.92, 28.83], [-2.44, 5.0, 27.57], [-0.7, 10.9, 26.48], [1.88, 9.42, 26.29], [1.88, 12.37, 26.27], [-0.67, 2.03, 26.59], [0.94, 10.89, 25.43]], "relaxed_positions_A": [[-2.56, 13.33, 7.17], [0.01, 6.44, 8.11], [0.01, 2.44, 8.1], [-2.56, 13.32, 9.29], [0.0, 8.88, 10.68], [-2.56, 10.96, 11.79], [2.57, 6.81, 11.79], [0.0, 8.89, 12.8], [-2.57, 13.33, 14.36], [0.0, 6.54, 15.41], [0.0, 2.35, 15.41], [-2.57, 13.33, 16.47], [0.0, 0.0, 18.03], [-2.58, 11.01, 19.02], [2.56, 6.74, 19.06], [0.0, -0.0, 20.13], [-2.61, 13.25, 21.49], [0.27, 6.55, 22.64], [0.27, 2.23, 22.85], [2.71, 8.01, 24.58], [-2.56, 4.45, 7.17], [0.01, 15.33, 8.11], [0.01, 11.32, 8.1], [-2.56, 4.44, 9.29], [0.0, 17.77, 10.68], [2.57, 10.96, 11.79], [-2.56, 6.81, 11.79], [0.0, 17.77, 12.8], [2.57, 13.33, 14.36], [0.0, 15.42, 15.41], [0.0, 11.24, 15.41], [2.57, 13.33, 16.47], [0.0, 8.89, 18.03], [2.58, 10.95, 19.15], [-2.56, 6.82, 19.14], [0.01, 8.89, 20.12], [-2.48, 4.47, 22.48], [-0.18, 15.32, 22.6], [-0.26, 11.17, 22.62], [-2.43, 4.9, 24.56], [0.96, 13.89, 35.9], [3.58, 6.46, 35.9], [-1.56, 12.43, 35.9], [0.99, 5.0, 36.07], [2.7, 7.96, 34.8], [-0.72, 5.0, 33.59], [1.85, 3.52, 33.59], [1.84, 6.48, 33.59], [-0.72, 13.89, 33.62], [0.99, 5.0, 32.41], [2.7, 5.0, 31.23], [0.14, 6.48, 31.23], [0.14, 15.36, 31.23], [2.7, 7.96, 31.23], [-0.71, 13.89, 30.02], [1.01, 13.87, 28.82], [3.56, 6.47, 28.82], [-1.58, 12.38, 28.86], [0.99, 5.0, 28.81], [2.71, 7.96, 27.64], [-0.72, 4.99, 26.3], [1.88, 3.51, 26.4], [1.86, 6.5, 26.3], [-0.73, 13.85, 26.56], [1.02, 4.98, 25.42], [0.96, 7.96, 35.9], [-1.56, 9.42, 35.9], [-1.56, 6.5, 35.9], [-4.14, 7.96, 36.07], [-2.43, 10.92, 34.8], [4.41, 7.96, 33.59], [-3.29, 6.48, 33.59], [-3.29, 9.44, 33.59], [-0.72, 7.96, 33.62], [-4.14, 7.96, 32.41], [-2.43, 7.96, 31.23], [0.14, 0.56, 31.23], [0.14, 9.44, 31.23], [-2.43, 10.92, 31.23], [-0.72, 7.95, 30.02], [0.98, 7.97, 28.81], [-1.58, 9.45, 28.87], [-1.59, 6.47, 28.83], [-4.14, 7.96, 28.81], [-2.44, 10.92, 27.63], [4.4, 7.96, 26.3], [-3.29, 6.45, 26.26], [-3.28, 9.44, 26.41], [-0.74, 7.98, 26.56], [-4.14, 7.99, 25.39], [0.96, 2.04, 35.9], [-1.56, 3.49, 35.9], [3.57, 9.47, 35.9], [0.99, 10.92, 36.07], [-2.43, 5.0, 34.8], [-0.72, 10.92, 33.59], [1.85, 9.45, 33.59], [1.84, 12.4, 33.59], [-0.72, 2.04, 33.62], [0.99, 10.92, 32.41], [2.7, 10.92, 31.23], [0.14, 12.4, 31.23], [0.14, 3.52, 31.23], [-2.43, 5.0, 31.23], [-0.73, 2.04, 30.03], [1.01, 2.04, 28.87], [-1.58, 3.54, 28.83], [3.57, 9.44, 28.82], [0.99, 10.92, 28.83], [-2.43, 5.01, 27.58], [-0.72, 10.9, 26.45], [1.87, 9.42, 26.31], [1.87, 12.39, 26.33], [-0.68, 2.04, 26.6], [0.96, 10.91, 25.46]], "largest_force_eV_per_A": 0.067}, "notes_on_the_results": {"warnings": ["The Fermi level has reached r²SCAN's own valence band, whose carriers hold it back, so the barriers are less sure. The edges are read just behind the relaxed atoms.", "The joined cell has rearranged, moving an atom of S in CsS by 3.7 Å, and another search could end elsewhere.", "The crystals have begun to react or mix, and the values include that. These atoms have lost at least half of their shortest bonds to their own crystal, and are bonded to the other: 1 S of CsS (from S to Ti).", "The calculated cell of CsS differs in shape from its measured one by over 5%, so the fit and the strains may not be the real crystal's."]}, "run_times": ["structure search with the learned potential PET-MAD and D3 (115 atoms): 264 s on 16 vCPUs (Intel Xeon).", "r²SCAN+rVV10 potentials and edges of a bulk crystal in our DFT code (4 atoms): 5 s on 16 vCPUs (AMD EPYC).", "HSE06 band edges of a bulk crystal in our DFT code (4 atoms): 7 s on 16 vCPUs (AMD EPYC).", "r²SCAN+rVV10 relaxation of a slab in our DFT code, 5 runs (40 to 115 atoms): 39 to 261 s each on 16 vCPUs (AMD EPYC, Intel Xeon).", "r²SCAN+rVV10 single point of a slab in our DFT code, 5 runs (40 to 115 atoms): 33 to 390 s each on 16 vCPUs (AMD EPYC, Intel Xeon)."]}